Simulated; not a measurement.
{"series": "Permittivity and gap: perovskite CaZrO₃, as a (001) film under biaxial strain", "what_changes": "the strain", "about": "These values are gathered from the members' own records, and the series may have further members that aren't given here. A pair of members is compared in the methods that have both. The methods disagree on it if two put it in opposite orders, each by more than any stated margin, and it's otherwise too close to tell if one is within that margin. Signs are counted likewise. A percentage is null where the mean size is within the margin. Agreement between methods doesn't show that they're right.", "quantities": [{"quantity": "1000 over the static permittivity normal to the film", "methods_and_checks": ["DFT in VASP at 0 K, in small ordered cells, from structures that the learned potential PET-MAD proposed. Each functional has its own relaxations. A ferroelectric cell's permittivity is that of one frozen domain. So a dopant or strain that makes it more polar can lower it here, and yet raise it at room temperature, by bringing the Curie point nearer. No such permittivity has a check against measurements. Of the checks against measurements that bear on such cells, r²SCAN+rVV10 passed 2 and missed 1, as the members' records say."], "members": [{"member": "−3%", "r²SCAN+rVV10": 24.2, "PBEsol": 21.5, "LDA": 24.5}, {"member": "−2%", "r²SCAN+rVV10": 28.3, "PBEsol": 25.7, "LDA": 29.0}, {"member": "−1%", "r²SCAN+rVV10": 31.7, "PBEsol": 29.3, "LDA": 32.8}, {"member": "0%", "r²SCAN+rVV10": 34.2, "PBEsol": 31.8, "LDA": 35.4}, {"member": "+1%", "r²SCAN+rVV10": 36.4, "PBEsol": 33.8, "LDA": 37.7}, {"member": "+2%", "r²SCAN+rVV10": 37.7, "PBEsol": 35.2, "LDA": 39.1}, {"member": "+3%", "note": "By formal charges, its ions' shifts give a polarisation in µC/cm² of 46.8 in r²SCAN+rVV10, 48.7 in PBEsol and 50.1 in the LDA.", "r²SCAN+rVV10": 47.5, "PBEsol": 45.7, "LDA": 50.1}], "agreement": {"margin": 0.5, "all methods": {"on_each_member's_sign": {"agree": 7, "disagree": 0}, "on_each_pair's_order": {"agree": 21, "disagree": 0}}, "PBEsol against r²SCAN+rVV10": {"on_each_member's_sign": {"agree": 7, "disagree": 0}, "on_each_pair's_order": {"agree": 21, "disagree": 0}, "mean_difference": -2.43, "mean_absolute_difference_as_percent_of_the_mean_size": 7.1, "mean_absolute_difference_in_changes_between_members_as_percent_of_their_mean_size": 3.5}, "LDA against r²SCAN+rVV10": {"on_each_member's_sign": {"agree": 7, "disagree": 0}, "on_each_pair's_order": {"agree": 21, "disagree": 0}, "mean_difference": 1.23, "mean_absolute_difference_as_percent_of_the_mean_size": 3.6, "mean_absolute_difference_in_changes_between_members_as_percent_of_their_mean_size": 9.1}}}, {"quantity": "1000 over the mean static permittivity", "methods_and_checks": ["DFT in VASP at 0 K, in small ordered cells, from structures that the learned potential PET-MAD proposed. Each functional has its own relaxations. A ferroelectric cell's permittivity is that of one frozen domain. So a dopant or strain that makes it more polar can lower it here, and yet raise it at room temperature, by bringing the Curie point nearer. No such permittivity has a check against measurements. Of the checks against measurements that bear on such cells, r²SCAN+rVV10 passed 2 and missed 1, as the members' records say."], "members": [{"member": "−3%", "r²SCAN+rVV10": 28.7, "PBEsol": 25.3, "LDA": 26.4}, {"member": "−2%", "r²SCAN+rVV10": 30.3, "PBEsol": 27.4, "LDA": 29.6}, {"member": "−1%", "r²SCAN+rVV10": 29.9, "PBEsol": 27.2, "LDA": 29.7}, {"member": "0%", "r²SCAN+rVV10": 27.6, "PBEsol": 24.8, "LDA": 27.5}, {"member": "+1%", "r²SCAN+rVV10": 23.6, "PBEsol": 20.8, "LDA": 23.6}, {"member": "+2%", "r²SCAN+rVV10": 17.8, "PBEsol": 14.5, "LDA": 17.1}, {"member": "+3%", "note": "By formal charges, its ions' shifts give a polarisation in µC/cm² of 46.8 in r²SCAN+rVV10, 48.7 in PBEsol and 50.1 in the LDA.", "r²SCAN+rVV10": 41.1, "PBEsol": 39.6, "LDA": 44.2}], "agreement": {"margin": 0.5, "all methods": {"on_each_member's_sign": {"agree": 7, "disagree": 0}, "on_each_pair's_order": {"agree": 19, "disagree": 1, "too_close_to_tell": 1}}, "PBEsol against r²SCAN+rVV10": {"on_each_member's_sign": {"agree": 7, "disagree": 0}, "on_each_pair's_order": {"agree": 19, "disagree": 0, "too_close_to_tell": 2}, "mean_difference": -2.77, "mean_absolute_difference_as_percent_of_the_mean_size": 9.7, "mean_absolute_difference_in_changes_between_members_as_percent_of_their_mean_size": 8.2}, "LDA against r²SCAN+rVV10": {"on_each_member's_sign": {"agree": 7, "disagree": 0}, "on_each_pair's_order": {"agree": 19, "disagree": 1, "too_close_to_tell": 1}, "mean_difference": -0.129, "mean_absolute_difference_as_percent_of_the_mean_size": 3.6, "mean_absolute_difference_in_changes_between_members_as_percent_of_their_mean_size": 21.3}}}, {"quantity": "the permittivity between fields of ±1 MV/cm normal to the film", "methods_and_checks": ["DFT in VASP at 0 K, in small ordered cells, from structures that the learned potential PET-MAD proposed. Each functional has its own relaxations. For such cells it has no check against measurements."], "members": [{"member": "−3%", "r²SCAN+rVV10": 40.6, "PBEsol": 47.0, "LDA": 40.4}, {"member": "−2%", "r²SCAN+rVV10": 35.2, "PBEsol": 39.1, "LDA": 34.3}, {"member": "−1%", "r²SCAN+rVV10": 31.4, "PBEsol": 34.3, "LDA": 30.4}, {"member": "0%", "r²SCAN+rVV10": 29.3, "PBEsol": 31.6, "LDA": 28.2}, {"member": "+1%", "r²SCAN+rVV10": 27.7, "PBEsol": 29.5, "LDA": 26.6}, {"member": "+2%", "r²SCAN+rVV10": 26.6, "PBEsol": 28.4, "LDA": 25.5}, {"member": "+3%", "r²SCAN+rVV10": 21.0, "PBEsol": 21.9, "LDA": 19.9}], "agreement": {"margin": 1.2, "all methods": {"on_each_member's_sign": {"agree": 7, "disagree": 0}, "on_each_pair's_order": {"agree": 20, "disagree": 0, "too_close_to_tell": 1}}, "PBEsol against r²SCAN+rVV10": {"on_each_member's_sign": {"agree": 7, "disagree": 0}, "on_each_pair's_order": {"agree": 20, "disagree": 0, "too_close_to_tell": 1}, "mean_difference": 2.86, "mean_absolute_difference_as_percent_of_the_mean_size": 9.4, "mean_absolute_difference_in_changes_between_members_as_percent_of_their_mean_size": 27.4}, "LDA against r²SCAN+rVV10": {"on_each_member's_sign": {"agree": 7, "disagree": 0}, "on_each_pair's_order": {"agree": 20, "disagree": 0, "too_close_to_tell": 1}, "mean_difference": -0.929, "mean_absolute_difference_as_percent_of_the_mean_size": 3.1, "mean_absolute_difference_in_changes_between_members_as_percent_of_their_mean_size": 4.0}}}, {"quantity": "the gap, in eV", "methods_and_checks": ["DFT in VASP at 0 K, in small ordered cells, from structures that the learned potential PET-MAD proposed. Each functional has its own relaxations, but for the hybrids and any G₀W₀, which are on the r²SCAN+rVV10 structures. Of the checks against measurements that bear on such cells, HSE06 passed 1 and missed none, as the members' records say."], "members": [{"member": "−3%", "r²SCAN+rVV10": 4.55, "PBEsol": 3.98, "LDA": 3.99, "HSE06": 5.67, "dielectric-dependent hybrid": 6.07}, {"member": "−2%", "r²SCAN+rVV10": 4.57, "PBEsol": 4.0, "LDA": 4.02, "HSE06": 5.68, "dielectric-dependent hybrid": 6.08}, {"member": "−1%", "r²SCAN+rVV10": 4.58, "PBEsol": 4.01, "LDA": 4.03, "HSE06": 5.69, "dielectric-dependent hybrid": 6.09}, {"member": "0%", "r²SCAN+rVV10": 4.58, "PBEsol": 4.02, "LDA": 4.04, "HSE06": 5.68, "dielectric-dependent hybrid": 6.09}, {"member": "+1%", "r²SCAN+rVV10": 4.57, "PBEsol": 4.01, "LDA": 4.04, "HSE06": 5.66, "dielectric-dependent hybrid": 6.08}, {"member": "+2%", "r²SCAN+rVV10": 4.53, "PBEsol": 3.97, "LDA": 4.01, "HSE06": 5.63, "dielectric-dependent hybrid": 6.03}, {"member": "+3%", "r²SCAN+rVV10": 4.82, "PBEsol": 4.31, "LDA": 4.33, "HSE06": 5.93, "dielectric-dependent hybrid": 6.41}], "agreement": {"margin": 0.02, "all methods": {"on_each_member's_sign": {"agree": 7, "disagree": 0}, "on_each_pair's_order": {"agree": 8, "disagree": 0, "too_close_to_tell": 13}}, "PBEsol against r²SCAN+rVV10": {"on_each_member's_sign": {"agree": 7, "disagree": 0}, "on_each_pair's_order": {"agree": 12, "disagree": 0, "too_close_to_tell": 9}, "mean_difference": -0.557, "mean_absolute_difference_as_percent_of_the_mean_size": 12.1, "mean_absolute_difference_in_changes_between_members_as_percent_of_their_mean_size": 22.3}, "LDA against r²SCAN+rVV10": {"on_each_member's_sign": {"agree": 7, "disagree": 0}, "on_each_pair's_order": {"agree": 10, "disagree": 0, "too_close_to_tell": 11}, "mean_difference": -0.534, "mean_absolute_difference_as_percent_of_the_mean_size": 11.6, "mean_absolute_difference_in_changes_between_members_as_percent_of_their_mean_size": 30.9}, "HSE06 against r²SCAN+rVV10": {"on_each_member's_sign": {"agree": 7, "disagree": 0}, "on_each_pair's_order": {"agree": 10, "disagree": 0, "too_close_to_tell": 11}, "mean_difference": 1.11, "mean_absolute_difference_as_percent_of_the_mean_size": 24.0, "mean_absolute_difference_in_changes_between_members_as_percent_of_their_mean_size": 12.8}, "dielectric-dependent hybrid against r²SCAN+rVV10": {"on_each_member's_sign": {"agree": 7, "disagree": 0}, "on_each_pair's_order": {"agree": 10, "disagree": 0, "too_close_to_tell": 11}, "mean_difference": 1.52, "mean_absolute_difference_as_percent_of_the_mean_size": 33.1, "mean_absolute_difference_in_changes_between_members_as_percent_of_their_mean_size": 30.9}}}]}